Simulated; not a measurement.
{"formula": "CdSnF6", "space_group": "R-3", "property": "point defect", "of": {"defect": "interstitial H"}, "method": {"name": "DD-RSH-CAM supercell at one k-point, with the atoms held where r²SCAN left them after a search in PBEsol, and corrected for its size", "program": "VASP 6.6.1, with our DFT code for the band gap and the permittivities, and pydefect 0.10.1 for the correction"}, "notes": ["Charges from +1 to −1 were calculated, in a supercell of 48 atoms whose images lie 9.5 Å apart. There, at one mean-value k-point, away from Γ, VASP relaxed ten defect structures with PBEsol, and then, with r²SCAN, the best at each charge that the defect held. A relaxation stops, often at its first step in the second functional, once it is predicted to gain under 4 meV more in the first or 8 meV in the second, and that gain is counted. One that runs out of steps may have up to 50 meV left. The size correction (after Kumagai and Oba) uses a static permittivity of 5.4 to 6.0 by axis.", "VASP then ran DD-RSH-CAM on four of the defect's structures and on the perfect cell, with the atoms held. Those are the states that were stable in r²SCAN or might become so, and the hybrid hasn't tested any other charge. The valence-band top is the perfect cell's highest level, moved by r²SCAN's step from its k-point to the true top, and the gap of 10.3 eV is DD-RSH-CAM's by our DFT code. These values leave out spin–orbit coupling, which hardly changes the ground state's gap. DD-RSH-CAM's share of exact exchange falls from 100% at short range to 45% at long range, which is the inverse of the crystal's electronic permittivity, and is half way between at 0.3 Å.", "Only its likeliest places were calculated, so a lower one may have been missed. Only the nearest neighbours are listed, so longer bonds may be left out.", "In our tests on seven alkali halides, DD-RSH-CAM's gap was within 0.45 eV of the measured one in five, and 0.8 and 1.3 eV too wide in the two fluorides. So this gap may be too wide, and levels may lie nearer one edge or both than is given.", "The remaining notes are on the crystal's structure and ground state.", "The gap of a halide in r²SCAN is typically 25 to 35% too narrow, by our tests."], "caution": "Some of these results are doubtful; see the notes after them.", "values": {"host_band_gap_eV": 10.35, "stable_charges": [1, -1], "further_charges_may_be_stable": true, "transition_levels": [{"charges": "+1/-1", "above_valence_band_eV": 8.58, "below_conduction_band_eV": 1.76}]}, "structure": {"cell": {"a": 5.287, "c": 14.849}, "sites": [["Cd", "3a", 0, 0, 0], ["Sn", "3b", 0, 0, 0.5], ["F", "18f", 0.0158, 0.3109, 0.5775]], "relaxed_in": "r²SCAN", "starting_structure": "a calculated one from the Materials Project"}, "ground_state": {"method": "r²SCAN", "program": "our DFT code", "energy_above_hull_meV_per_atom": 0, "magnetic_order": "none"}, "notes_on_the_results": {"notes": ["As the Fermi level rises through the gap, the defect's charge goes from +1 to −1. (+1/−1) lies 8.58 eV above the valence-band top and 1.76 eV below the conduction-band bottom. It takes more than one electron at once (negative U), and there the charge 0 lies 0.40 eV higher.", "Counting from the valence-band top, the study from r²SCAN's energies, in HSE06's gap of 6.3 eV, has (+1/0) at 4.77 eV. That puts (+1/0) 1.49 eV below HSE06's conduction-band bottom. That study's energy at a charge of 0 isn't plain r²SCAN's, whose self-interaction tends to spread a carrier. The trapped electron's energy is taken from its orbital, as calculated in the same structure without that carrier. Not all of that study's levels are settled.", "At a charge of +1, it has 2 F at 1.17 Å. At a charge of −1, it has 1 Sn at 1.74 Å and 1 Cd at 1.96 Å, and one F atom has moved 1.2 Å away from it.", "At a charge of +1, DD-RSH-CAM leaves a force of 1.2 eV/Å, net of any in the perfect cell, on an atom, so that state might gain up to some tenths of an eV by relaxing. With self-interaction taken out, the study in r²SCAN traps an electron 1.49 eV from the conduction-band bottom, at a charge of 0. Methods can differ by half an eV or more on such a carrier, even on one structure.", "No starting structure put a second electron into the first one's distortion, so a state with two may lie lower than any here, which would deepen its level or add one."], "on_the_method": {"known_error": "This sort of defect wasn't checked systematically, but donors' levels deeper than 0.1 eV were 0.4 eV from measured ones on average, and anion vacancies' 0.2 eV."}}, "run_times": {"this_property": ["Our DFT code, r²SCAN DFPT permittivity and Born charges with their ground state (8 atoms, 98 k-points, further k-points of its own for the field's response): 8 s on 16 vCPUs (Intel Xeon).", "Our DFT code, RPA@r²SCAN dielectric matrix at one q-point with its ground state (8 atoms, 4 k-points, 1,076 empty bands, 150 eV screening cutoff): 7 s on 16 vCPUs (AMD EPYC).", "Our DFT code, DD-RSH-CAM single point (8 atoms, 50 k-points): 11 s on 16 vCPUs (AMD EPYC).", "Our DFT code, DD-RSH-CAM's screened stand-in single point with band energies (8 atoms, 50 k-points, bands at 1 k-point): 21 s on 16 vCPUs (AMD EPYC).", "Our DFT code, r²SCAN single point (8 atoms, 98 k-points): 4 s on 4 vCPUs (AMD EPYC 9R45).", "Our DFT code, HSE06 single point with band energies (8 atoms, 50 k-points, bands at 1 k-point): 19 s on 16 vCPUs (AMD EPYC).", "Our DFT code, r²SCAN single point with band energies (8 atoms, 196 k-points, bands at 4 k-points): 7 s on 4 vCPUs (Intel Xeon).", "Our DFT code, r²SCAN DFPT Γ-point phonons, permittivity and Born charges with their ground state (8 atoms, 98 k-points, further k-points of its own for the field's response): 18 s on 16 vCPUs (AMD EPYC).", "pydefect, finite-size charge corrections, 16 runs: 2 to 3 s each on 4 vCPUs (AMD EPYC), summing to 41 s.", "Its runs, timed or not, include those on the perfect crystal, and the semilocal search for the defect's structures."]}}